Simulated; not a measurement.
{"formula": "CuGeO3", "space_group": "C2/m", "property": "lattice thermal conductivity", "of": {"temperature_K": 300}, "method": {"name": "the phonons' Boltzmann equation with three-phonon, four-phonon and isotope scattering but none by spins, and wave-like tunnelling between branches, on forces from r²SCAN+rVV10", "program": "The DFT code, phono3py 4.13 and FourPhonon 1.3, with our own scripts for the force constants", "known_error": "In our test of r²SCAN+rVV10 near 300 K on 14 crystals of layers or chains, and none of molecules, it was typically a factor of 1.4 from the measured value, and mostly too high. None of those was a metal or a magnet, or held hydrogen."}, "notes": ["The conductivity is a mean over directions, for the perfect lattice as it is at 0 K, whether or not that survives to this temperature.", "The force constants were fitted to the forces in 70 randomly displaced supercells, with Born charges found by perturbation theory with PBEsol+U, on the crystal as relaxed in that, with a U of 7 eV on Cu.", "Across weak bonds the value is the least sure: in three layered crystals, other random supercells moved it by 11 to 24%, and the ratio of the best direction to the worst by up to 37%.", "The strongest bonds set the cubic forces' share, which says little of a loosely held atom.", "The carriers' medians are weighted by the heat that each mode carries, and that of the free path needn't be the product of the other two. These medians follow whichever modes still carry the heat, so more scattering can raise them.", "The carriers' speed along a direction is only its part that way, and the figures that name no direction are of the mean.", "Branches are counted from the lowest at each wavevector.", "The phonons' mesh has 1,050 wavevectors, and a listed mode's share of the heat is that of all its equivalent wavevectors together. The modes nearest Γ also stand for the longer waves that the mesh misses, so their shares, and those of the lowest frequencies, depend on the mesh.", "Tunnelling between branches is in the conductivity, and is left out of the shares of the heat and of the medians.", "The grains' walls are taken to scatter every phonon. The values by axis within one grain include tunnelling.", "The crystal is taken as perfectly ordered, and any mixing of its elements on one kind of site, as in a solid solution, would usually lower the conductivity, and greatly if their masses differ widely.", "An element's sites are numbered in the order in which the structure lists them.", "The heat capacity and the diffusivity too are the vibrations' alone.", "Wavevectors q are in the reciprocal axes of the conventional cell.", "The remaining notes are on the crystal's structure and ground state.", "Without a U, the gap in r²SCAN+rVV10 of a compound with moments on an open d shell can be several times too narrow.", "r²SCAN+rVV10 can choose the wrong magnetic order, or give one to a crystal that really has none."], "caution": "The crystal's structure or ground state is in some doubt; see the notes after the results.", "structure": {"cell": {"a": 11.314, "b": 2.972, "c": 6.796, "beta": 101.64}, "sites": [["Cu", "4i", 0.1202, 0, 0.4231], ["Ge", "4i", 0.3878, 0, 0.173], ["O", "4i", 0.1487, 0, 0.9632], ["O", "4i", 0.3199, 0, 0.3864], ["O", "4i", 0.4543, 0, 0.7399]], "relaxed_in": "r²SCAN+rVV10", "starting_structure": "a calculated one from the Alexandria database"}, "values": {"conductivity_W_per_m_K": 13, "conductivity_by_axis_W_per_m_K": {"a": 5.4, "b": 29, "c": 4.3}, "principal_conductivities_W_per_m_K": [4.2, 5.6, 29], "isotopically_pure_conductivity_W_per_m_K": 13, "conductivity_in_100_nm_grains_W_per_m_K": 8.5, "conductivity_by_axis_within_one_100_nm_grain_W_per_m_K": {"a": 3.4, "b": 19, "c": 2.6}, "frequency_below_which_heat_is_carried_in_100_nm_grains_cm-1": {"50%": 106, "90%": 250}, "percent_of_heat_by_the_lowest_three_branches_in_100_nm_grains": 51, "lattice_thermal_diffusivity_mm2_per_s": 4.7, "isochoric_heat_capacity_MJ_per_m3_K": 2.71, "heat_carriers": {"median_free_path_nm": 33, "median_speed_km_per_s": 2.8, "median_lifetime_ps": 11, "percent_of_heat_capacity_that_carries_half_the_heat": 2.0}, "heat_carriers_along_the_best_direction": {"median_speed_km_per_s": 2.7, "median_lifetime_ps": 9.5, "percent_of_heat_capacity_that_carries_half_the_heat": 2.0}, "heat_carriers_along_the_worst_direction": {"median_speed_km_per_s": 1.7, "median_lifetime_ps": 19, "percent_of_heat_capacity_that_carries_half_the_heat": 0.32}, "frequency_below_which_heat_is_carried_cm-1": {"50%": 75, "90%": 217}, "percent_of_heat_by_frequency_cm-1": {"0 to 50": 23, "50 to 100": 39, "100 to 150": 16, "150 to 200": 9, "200 to 250": 5, "250 to 300": 2, "over 300": 4}, "percent_of_heat_by_branch": {"1": 20, "2": 20, "3": 25, "4": 4, "5": 4, "6": 5, "7 to 30": 21}, "modes_that_carry_the_most_heat": [{"branch": 3, "at": "q = (0, 1/15, 0)", "equivalent_wavevectors": 2, "frequency_cm-1": 59, "speed_km_per_s": 7.6, "lifetime_ps": 59, "percent_of_heat": 4.3}, {"branch": 3, "at": "q = (1/5, 1/15, 0)", "equivalent_wavevectors": 4, "frequency_cm-1": 65, "speed_km_per_s": 7.0, "lifetime_ps": 35, "percent_of_heat": 3.4}, {"branch": 3, "at": "q = (1/5, 1/15, −1/7)", "equivalent_wavevectors": 4, "frequency_cm-1": 66, "speed_km_per_s": 6.8, "lifetime_ps": 34, "percent_of_heat": 2.9}, {"branch": 3, "at": "q = (0, 1/15, 1/7)", "equivalent_wavevectors": 4, "frequency_cm-1": 68, "speed_km_per_s": 6.8, "lifetime_ps": 26, "percent_of_heat": 2.4}, {"branch": 2, "at": "q = (1/5, 0, 0)", "equivalent_wavevectors": 2, "frequency_cm-1": 20, "speed_km_per_s": 3.5, "lifetime_ps": 140, "percent_of_heat": 1.6}, {"branch": 1, "at": "q = (0, 1/15, 0)", "equivalent_wavevectors": 2, "frequency_cm-1": 20, "speed_km_per_s": 2.7, "lifetime_ps": 140, "percent_of_heat": 1.4}, {"branch": 2, "at": "q = (0, 1/15, 0)", "equivalent_wavevectors": 2, "frequency_cm-1": 30, "speed_km_per_s": 4.0, "lifetime_ps": 66, "percent_of_heat": 1.3}, {"branch": 3, "at": "q = (0, 0, 1/7)", "equivalent_wavevectors": 2, "frequency_cm-1": 26, "speed_km_per_s": 3.7, "lifetime_ps": 81, "percent_of_heat": 1.3}], "heat_capacity_weighted_anharmonic_linewidth_percent_of_frequency": 1.3, "cubic_forces_at_classical_thermal_displacements_percent_of_harmonic": 17, "four_phonon_percent_of_heat_carrying_phonons_scattering": 6, "tunnelling_percent_of_conductivity": 2}, "ground_state": {"method": "r²SCAN+rVV10", "program": "dft", "energy_above_hull_meV_per_atom": 93, "magnetic_order": "antiferromagnetic"}, "notes_on_the_results": {"notes": ["The direction of the lowest principal value lies 13° from c.", "The forces are those of the antiferromagnetic state that was calculated, at 0 K. Its spins then have less symmetry than the crystal, so the fit averages the force constants over their domains, and misses the harmonic forces by 0.5%. Heat that the spins carry is left out, and so is their scattering of phonons. That scattering would lower the lattice's part, above all where the spins are disordered. In our test at 300 K, MnF₂, MnO and MnTe, and NiO and Fe₂O₃ with a U, came out at 0.7 to 1.4 times their measured conductivities, but Cr₂O₃ at 3.4 times.", "The conductivity would be 9% higher without four-phonon scattering, and 9% lower in the relaxation-time approximation.", "Our own correction for the longest sound waves, which phono3py's mesh samples poorly, gives 11% of the conductivity.", "By the fitted force constants, the lowest optical mode at Γ is 108 cm⁻¹, moving the atoms mostly along c, with 63% of its kinetic energy on Cu and 30% on O (16% on O3); and the lowest mode of the waves that double the cell, at q = (1, 0, 1/2), is 51 cm⁻¹, with 44% of its kinetic energy on Ge, 31% on Cu and 25% on O. A mode can be low because its atoms are heavy, so these shares needn't show which atom is held most loosely.", "A separate calculation of its harmonic spectrum, by frozen waves, found no imaginary mode at its own wavevectors.", "The remaining notes are on the crystal's structure and ground state.", "Another structure of this formula, a measured one (COD 1539510) in space group Pmma, lies 32 meV per atom below the crystal."]}, "run_times": {"this_property": ["Drawing of randomly displaced supercells: 2 s on 4 vCPUs (AMD EPYC).", "r²SCAN+rVV10 single point, 74 runs (spin-polarised): from 22 s (60 atoms, 18 k-points) to 2.8 min (100 atoms, 12 k-points) on 16 vCPUs, summing to 84 min.", "PBEsol+U single point, 4 runs (20 atoms, spin-polarised): from 8 s (24 k-points, light settings) to 13 s (48 k-points) on 4 vCPUs (AMD EPYC), summing to 41 s.", "PBEsol+U search for the lowest filling of the orbitals, 2 runs (20 atoms, 12 k-points, spin-polarised, light settings): 4 to 8 s each on 4 vCPUs (AMD EPYC).", "PBEsol+U relaxation, 3 runs (20 atoms, spin-polarised): from 16 s (48 k-points, 11 steps) to 32 s (196 k-points, 2 steps) on 16 vCPUs, summing to 73 s.", "PBEsol+U single point with band energies, 3 runs (20 atoms, 196 k-points, spin-polarised): from 23 s (bands at 45 k-points) to 37 s (bands at 181 k-points) on 16 vCPUs (Intel Xeon), summing to 87 s.", "PBEsol+U DFPT permittivity and Born charges with their ground state (20 atoms, 75 k-points, further k-points of its own for the field's response, spin-polarised): 87 s on 16 vCPUs (Intel Xeon).", "phono3py and FourPhonon, phonon Boltzmann transport with three-phonon scattering and randomly sampled four-phonon processes, after a fit of force constants to given forces (10 atoms, 1,050 three-phonon q-points): 6.6 min on 16 vCPUs (AMD EPYC).", "Together these used 25 vCPU-hours."]}}